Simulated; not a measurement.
{"formula": "ScPtIn", "space_group": "P-62m", "property": "surface energy and work function", "of": {"face": "(1 1 -2 0)", "terminations": ["Sc, with 3 Pt at 0.76 Å beneath it as cut", "2 Sc, with In at 0.55 Å beneath it as cut"]}, "method": {"name": "r²SCAN on a slab", "program": "dft", "known_error": "In our r²SCAN tests, work functions were 0.2 eV too low on average and up to 0.7 (37 faces of 16 crystals), and five elements' mean surface energies within 21% of measurement; compounds' are untested."}, "notes": ["The surface stress is rough: in our test on one face of a metal, it went from 0.8 to 1.9 N/m with the mesh and the thickness.", "The slab's two sides differ, so its energy and stress are their means, and any pair of numbers is in the order of the terminations.", "The slab is bare and stoichiometric. A learned potential (PET-OMat) chose its cut and starting positions, from which r²SCAN relaxed it, with its middle held. A reconstruction may have been missed, and no other thickness was tried.", "The values leave out spin–orbit coupling."], "caution": "The crystal's structure or ground state is in some doubt; see the notes after the results.", "values": {"mean_surface_energy_J_per_m2": 1.51, "work_function_eV": [3.94, 3.78], "mean_tensile_surface_stress_averaged_over_directions_N_per_m": -0.1, "outer_atoms_move_out_from_slab_middle_A": [{"Sc": -0.29}, {"Sc": -0.36}]}, "structure": {"cell": {"a": 7.562, "c": 3.527}, "sites": [["Sc", "3f", 0.3994, 0, 0], ["Pt", "1a", 0, 0, 0], ["Pt", "2d", "1/3", "2/3", 0.5], ["In", "3g", 0.7274, 0, 0.5]], "relaxed_in": "r²SCAN", "starting_structure": "a calculated one from the Materials Project", "slab": {"atoms": 27, "thickness_A": 11.3, "surface_cell": {"a": 3.53, "b": 13.1, "gamma": 90.0}}}, "ground_state": {"method": "r²SCAN", "program": "dft", "energy_above_hull_meV_per_atom": 0, "magnetic_order": "none"}, "notes_on_the_results": {"notes": ["The cut breaks 17.3 Sc–In (3.20 Å), 15.2 Sc–Pt (2.91 to 3.02 Å) and 8.7 Pt–In (2.71 to 2.78 Å) bonds per nm², for the two new faces together.", "Another cut of this face gives 1.5 J/m², as the mean of its two sides.", "The remaining notes are on the crystal's structure and ground state.", "Learned potentials relaxed some other structures of this formula and put them higher, and DFT didn't calculate them, so one may still be lower."]}, "run_times": {"this_property": ["The learned potential PET-OMat, first guess at the structure, which DFT may not use (9 atoms): 13 s on 4 vCPUs (AMD EPYC).", "The learned potential PET-OMat, screening and relaxations of candidate slabs, 3 runs (at most 112 atoms): from 37 s (1 face) to 3.3 min (10 faces) on 16 vCPUs (AMD EPYC), summing to 5.0 min.", "r²SCAN relaxation in a fixed cell, 6 runs (cell with vacuum): from 36 s (27 atoms, 33 k-points, 4 steps) to 5.7 min (72 atoms, 15 k-points, 6 steps) on 16 vCPUs (AMD EPYC), summing to 10 min.", "r²SCAN single point, 8 runs: from 40 s (27 atoms, 80 k-points, cell with vacuum) to 4.3 min (72 atoms, 28 k-points, cell with vacuum) on 16 vCPUs (AMD EPYC), summing to 13 min.", "r²SCAN single point, 3 runs (9 atoms): from 2.0 min (1,280 k-points) to 2.3 min (1,440 k-points) on 4 vCPUs (AMD EPYC), summing to 6.3 min.", "Together these used 8.0 vCPU-hours.", "These runs were for 6 cuts of its faces together."]}}